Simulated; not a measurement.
{"formula": "SrAl2GeO6", "space_group": "C2/c", "property": "point defect", "of": {"defect": "Ga on Ge's site"}, "method": {"name": "r²SCAN supercell at one k-point, searched from several starting structures in PBEsol, relaxed in VASP, given its energies by single points in our DFT code, corrected for its size, and set against HSE06's band edges", "program": "VASP 6.6.1 for the supercells' structures, with our DFT code for their energies, our DFT code for the band edges and the permittivity, and pydefect 0.10.1 for the correction", "known_error": "Twenty-four acceptors' levels were 0.26 eV from measured ones on average, and mostly too deep, and localised holes were up to 0.8 eV too deep; formation energies were 0.5 eV off for Schottky and Frenkel pairs, nearly all in halides, and a like calculation of neutral oxygen vacancies was 0.8 eV off. All those tests but the oxygen vacancies' had VASP's energies for the supercells, and not our DFT code's. The cells weren't relaxed again in our DFT code, which would usually change the energies only slightly. A capture's relaxation and emission peak are more sensitive to that."}, "notes": ["Charges from +1 to −1 were calculated, in a supercell of 80 atoms whose images lie 10.2 Å apart. There, at one mean-value k-point, away from Γ, VASP relaxed nine defect structures with PBEsol, and then, with r²SCAN, the best at each charge that the defect held. A relaxation stops, often at its first step in the second functional, once it is predicted to gain under 4 meV more in the first or 8 meV in the second, and that gain is counted. One that runs out of steps may have up to 50 meV left. The size correction (after Kumagai and Oba) uses a static permittivity of 6.3 to 8.3 by axis.", "No charge more negative than −1 was calculated, so any level at which this Ga takes electrons into its own s shell is missing. Only the nearest neighbours are listed, so longer bonds may be left out. HSE06 often makes so wide a gap too narrow, by a few tenths of an eV or, in the widest, by over 2 eV, so levels may lie further from one edge or both than is given, and one just inside the true gap may be missed. The edges' error also passes into the formation energies of charged states, and of those with a shallow or localised carrier.", "The remaining notes are on the crystal's structure and ground state.", "The gap in r²SCAN is typically 20 to 30% too narrow, by our tests."], "caution": "Some of these results are doubtful; see the notes after them.", "structure": {"cell": {"a": 9.625, "b": 10.931, "c": 5.618, "beta": 110.07}, "sites": [["Sr", "4e", 0, 0.1542, 0.25], ["Al", "8f", 0.2362, 0.08, 0.8419], ["Ge", "4e", 0, 0.6947, 0.25], ["O", "8f", 0.0779, 0.3739, 0.0439], ["O", "8f", 0.1354, 0.2117, 0.698], ["O", "8f", 0.179, 0.0229, 0.0849]], "relaxed_in": "r²SCAN", "starting_structure": "a calculated one from the Alexandria database"}, "values": {"host_band_gap_eV": 5.61, "stable_charges": [0, -1], "further_charges_may_be_stable": true, "transition_levels": [{"charges": "0/-1", "above_valence_band_eV": 2.02, "below_conduction_band_eV": 3.59, "kind": "hole localised at the defect"}], "formation_energy_with_fermi_level_at_valence_band_top_eV": {"0": 1.84, "-1": 3.86}, "formation_energy_with_fermi_level_in_mid_gap_eV": 1.06, "growth_for_these_energies": {"favours_the_defect": "most", "chemical_potentials_from_elements_at_0_K_eV": {"Ga": -3.83, "Ge": -3.52}, "in_equilibrium_with": ["the phases into which the crystal would decompose, in its place", "O₂ gas at 1000 K and 1 bar", "solid SrAl₁₂O₁₉ from the Materials Project", "solid Sr₂Al₂GeO₇ (structure by analogy)", "solid Sr₃Al₂Ge₄O₁₄ from our own calculations", "solid SrGa₃Al₉O₁₉ (structure by analogy)"]}, "unpaired_electrons": {"0": 1, "-1": 0}, "capture_of_a_carrier": {"charge_before": 0, "captures": "electron", "zero_phonon_line_eV": 3.59, "relaxation_energy_eV": 1.4, "mean_phonon_energy_meV": 60, "huang_rhys_factor": 23.4, "classical_barrier_to_nonradiative_capture_eV": 0.86, "emission_peak_if_radiative_eV": 2.2, "emission_width_at_300_K_eV": 0.75}}, "ground_state": {"method": "r²SCAN", "program": "our DFT code", "energy_above_hull_meV_per_atom": 60, "magnetic_order": "none"}, "notes_on_the_results": {"notes": ["Aligned by the mean electrostatic potential, HSE06's valence-band top lies 0.83 eV below r²SCAN's, and its conduction-band bottom 0.29 eV above r²SCAN's, whose gap is 4.49 eV with the supercell's settings. Unless it is said below, a deep level stays put while those edges move, so its depth changes by that edge's shift.", "The formation energies and levels are from single points in our DFT code with r²SCAN, at the same k-point, on the structures that VASP relaxed: the perfect cell's and the defect's at charges of +1, 0 and −1, and also as the trapped hole distorts it. The elements' energies are our DFT code's too, as the chemical potentials are. The structures, the spins, the orbitals that decide which states count and the relaxation that follows a capture are VASP's. So are r²SCAN's own gap and band edges above, and the energy by which the perfect crystal traps a carrier, which therefore compares only roughly with the energies here.", "At the level (0/−1) the hole is localised on a single O (one with 1 Al, 1 Ga and 1 Sr neighbours). Its energy is taken from the orbital that it empties, in the distorted cell with that orbital filled, since r²SCAN would spread it out, and moves with the valence-band top from r²SCAN to HSE06. It isn't known whether the defect can turn positive, since no starting structure put a second hole into the first one's distortion.", "At a charge of −1, it has 4 O at 1.81 to 1.86 Å, where Ge had 4 O at 1.73 to 1.76 Å. At a charge of 0 the defect has the localised hole. 65% of its orbital is on one O, with 26% on another O nearby. The first O's bond to Al, of 1.72 Å, lengthens by 0.06 Å, its bond to Ga, of 1.81 Å, lengthens by 0.04 Å, and its bond to Sr, of 2.62 Å, lengthens by 0.18 Å.", "These energies put the crystal 60 meV per atom above its competing phases of other formulas, so it is taken as level with them, which narrows the chemical potentials' range or fixes them.", "At a charge of 0 the defect can capture an electron from the conduction-band bottom, which frees 3.59 eV. The atoms then move, by 4.2 amu^½ Å in mass-weighted distance, and give 1.40 eV to phonons, so the emission peaks at 2.20 eV. Of that relaxation, 0.42 eV is the correction for the cell's size, mostly for the ions' polarisation beyond it. The motion and its forces are only those within the cell. By the forces that set off that motion, the phonons' mean energy is 60 meV, and so the Huang–Rhys factor is 23. That makes the band 0.68 eV wide at half its height in the cold, and 0.75 eV at 300 K. The two states' parabolas cross 0.86 eV up, which is the classical barrier to capture without light. Any error in HSE06's gap passes into these energies. Stiff modes rule the phonons' mean energy, so the Huang–Rhys factor is a lower bound. The electron is taken from its band's edge, though by this method it first traps itself in this crystal, by 0.81 eV, which would lower the zero-phonon line by as much. In our tests in GaN, this method's emission peaks were 0.15 to 0.9 eV too low.", "At a charge of +1 at least one starting structure didn't settle, or rearranged the whole cell, and is left out.", "These further numbers aren't settled. A state at a charge of +1 isn't counted, since this method can't put a further, loosely held hole on the same footing as the trapped first one. If it is counted, then by r²SCAN's own states, at +1, 0 and −1, without the trapped one, (+1/0) lies 0.66 eV above the valence-band top.", "By this method a hole also traps itself in the perfect crystal, by 0.72 eV, so no more than the rest of its depth binds it to the defect.", "O₂ is taken as no richer than at 1000 K and 1 bar, and all else is at 0 K. With the Fermi level less than 1.75 eV below the conduction-band bottom its energy is below zero, so it would form until it had pushed the Fermi level back. No growth is in equilibrium with so unstable a crystal. Its own atoms' chemical potentials are on average 0.06 eV higher than those that are used, and one element's may be many times that, which would shift the formation energies, but not the levels."]}, "run_times": {"this_property": ["Our DFT code, r²SCAN single point (20 atoms, 36 k-points): 25 s on 4 vCPUs (Intel Xeon).", "Our DFT code, HSE06 single point (20 atoms, 24 k-points): 62 s on 16 vCPUs (Intel Xeon).", "Our DFT code, r²SCAN single point with band energies (20 atoms, 75 k-points, bands at 4 k-points): 32 s on 4 vCPUs (Intel Xeon).", "Our DFT code, r²SCAN DFPT Γ-point phonons, permittivity and Born charges with their ground state (20 atoms, 36 k-points, further k-points of its own for the field's response): 82 s on 16 vCPUs (Intel Xeon).", "pydefect, finite-size charge corrections, 18 runs: 2 to 4 s each on 4 vCPUs (AMD EPYC), summing to 42 s.", "Our DFT code, r²SCAN single point, 5 runs (80 atoms, 1 k-point): from 13 s to 48 s (spin-polarised) on 4 vCPUs (Intel Xeon), summing to 2.6 min.", "Our DFT code, r²SCAN single point with band energies (20 atoms, 75 k-points, bands at 14 k-points): 25 s on 4 vCPUs (Intel Xeon).", "Its runs, timed or not, include those on the perfect crystal, and any on an element, but not those behind its hull of competing phases."]}}